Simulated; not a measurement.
{"formula": "Na3WO4Cl", "space_group": "P4/nmm", "property": "an insulator's quasiparticle gap, as photoemission measures it", "method": {"name": "G₀W₀, starting from the crystal as relaxed in r²SCAN", "program": "dft", "settings": {"start": "PBE"}, "as_run": ["G₀W₀ from PBE, by the DFT code, on the structure that r²SCAN relaxed in the DFT code, with the screening's full dependence on frequency and without spin–orbit coupling or phonons."], "by_quantity": ["band gap, least direct gap: G₀W₀ from PBE"], "in_general": "One step of many-body perturbation theory corrects a starting functional's band edges for screened exchange and correlation. Excitons, phonons and spin–orbit coupling, which usually lower absorption edges, are left out. Started from r²SCAN it averaged 0.1 eV above 24 simple solids' measured gaps, and started from HSE06 0.3, scattering by 0.2. From r²SCAN, shallow filled d levels left gaps too narrow, by 1.4 eV in CuCl and 0.5 in ZnO, probably partly because our basis is incomplete. The DFT code calculates the quasiparticle levels. Our own scripts extrapolate them in plane waves and k-points, interpolate the corrections onto the crystal's denser bands, and for heavy atoms may estimate spin–orbit coupling from its effect in r²SCAN.", "caveats": ["One step of GW depends on its start. From PBE it usually leaves gaps too narrow, most with shallow filled d levels, or where it more than doubles PBE's gap."]}, "notes": ["G₀W₀ from PBE, by the DFT code, on the structure that r²SCAN relaxed in the DFT code, with the screening's full dependence on frequency and without spin–orbit coupling or phonons."], "values": {"band_gap_by_G₀W₀_from_PBE_in_eV": 7.38, "least_direct_gap_by_G₀W₀_from_PBE_in_eV": 7.4, "excess_of_the_least_direct_gap_over_the_band_gap_by_G₀W₀_from_PBE_in_eV": 0.02}, "structure": {"origin_choice": 2, "cell": {"a": 7.466, "c": 5.31}, "sites": [["Na", "2c", 0.25, 0.25, 0.3536], ["Na", "4d", 0, 0, 0], ["W", "2b", 0.75, 0.25, 0.5], ["O", "8i", 0.25, 0.5593, 0.298], ["Cl", "2c", 0.25, 0.25, 0.8386]], "relaxed_in": "r²SCAN", "starting_structure": "a measured one from the Crystallography Open Database"}, "notes_on_the_results": {"notes": ["Band gap by G₀W₀: 7.38 eV, indirect, from A to Γ. The least direct gap is 7.40 eV, at Γ. Other k-points, in another valley or along a flat band, lie so near an edge in energy that whether the gap is direct is too close to tell. Taken at face value, the valence band is 0.02 eV lower at Z than at A. In r²SCAN the valence-band top is at Z, where G₀W₀'s band is too near its own top to tell which is higher.", "In PBE, G₀W₀'s two edge states lie 4.74 eV apart. With bare exact exchange in place of PBE's exchange and correlation they would lie 14.4 eV apart, so screening takes back 7.0 eV. The quasiparticles' weights Z are 0.76 at the top and 0.85 at the bottom.", "Convergence: 16 k-points, with the screening and the empty bands cut off at 100 eV, give an unconverged 6.88 eV. Extrapolating the mesh, from 8 and 16 points, changes that by 0.00 eV. Extrapolating the basis, by runs with harder PAW files and cutoffs of up to 260 eV on a coarser mesh, and by a remainder that is fitted to higher cutoffs in small cells, changes it by +0.50 eV. The numerical error is about ±0.09 eV, mostly from the basis.", "Spin–orbit coupling changes r²SCAN's gap by under 0.02 eV."], "on_the_method": {"caveats": ["The numerical error is about ±0.09 eV, mostly from the basis."], "uncertainty_of_the_calculation": {"band gap": "0.09 eV"}}}, "run_times": {"this_calculation": ["G₀W₀@PBE quasiparticle energies with their ground state, 5 runs (18 atoms): from 78 s (2 k-points, 744 bands, 100 eV screening cutoff) to 13 min (16 k-points, 744 bands, 100 eV screening cutoff) on 4 vCPUs (Intel Xeon), summing to 33 min.", "G₀W₀@PBE quasiparticle energies with their ground state (18 atoms, 2 k-points, 2,903 bands, 260 eV screening cutoff): 12 min on 16 vCPUs (Intel Xeon).", "r²SCAN single point with band energies (18 atoms, 45 k-points, bands at 2 k-points): 10 s on 4 vCPUs (Intel Xeon).", "r²SCAN+SOC single point with band energies (18 atoms, 45 k-points, with a search for the band edges over many further k-points): 10 s on 16 vCPUs (Intel Xeon).", "Together these used 5.4 vCPU-hours."]}}